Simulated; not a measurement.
{"formula": "Ba2Sr6Cu3Co5O24", "space_group": "P2", "property": "electric field gradients and quadrupole couplings", "method": {"name": "r²SCAN+U (U = 2.3 eV on Co)", "program": "dft", "known_error": "In our tests on 74 crystals, none a known magnet or with a U, 83 quadrupole couplings lay typically 10% from the measured ones, but small ones can be far off, and in four salts with nearly degenerate d orbitals Fe's Mössbauer splittings were mostly 1.6 to 3 times too large."}, "notes": ["The gradients are for atoms at rest. Vzz is the tensor's principal value of largest size. A coupling is the size of eQVzz/h, for the isotope's tabulated quadrupole moment Q (Stone, IAEA, INDC(NDS)-0833, 2021). A site's number counts its element's sites in the structure's order.", "The gradients are those of the magnetic state, whose order, uneven filling of the orbitals or slight distortion can give a site a gradient or an asymmetry that the structure's symmetry forbids. Where it makes a site's atoms differ, the largest is given. An NQR line leaves out the hyperfine field of that order, which would split it.", "The remaining notes are on the crystal's structure and ground state.", "r²SCAN binds monovalent Cu in oxides too weakly against divalent Cu and the metal, by about 0.1 eV for each Cu atom in our test against measurement. So it makes Cu₂O unstable against CuO and Cu, though the real one is stable.", "r²SCAN+U can choose the wrong magnetic order, or give one to a crystal that really has none."], "caution": "Some of these results are doubtful; see the notes after them.", "values": {"sites": {"Ba": {"Vzz_1e21_V_per_m2": 3.3, "asymmetry": 0.52, "isotope": "137Ba", "quadrupole_coupling_size_MHz": 18.8, "highest_NQR_line_MHz": 9.82}, "Sr1": {"Vzz_1e21_V_per_m2": -1.45, "asymmetry": 0.89, "isotope": "87Sr", "quadrupole_coupling_size_MHz": 10.7, "highest_NQR_line_MHz": 1.66}, "Sr2": {"Vzz_1e21_V_per_m2": 1.33, "asymmetry": 0.61, "isotope": "87Sr", "quadrupole_coupling_size_MHz": 9.83, "highest_NQR_line_MHz": 1.59}, "Sr3": {"Vzz_1e21_V_per_m2": -0.81, "asymmetry": 0.72, "isotope": "87Sr", "quadrupole_coupling_size_MHz": 5.95, "highest_NQR_line_MHz": 0.949}, "Cu1": {"Vzz_1e21_V_per_m2": -1.42, "asymmetry": 0.64, "Vzz_axis": "towards a neighbouring O", "isotope": "63Cu", "quadrupole_coupling_size_MHz": 7.55, "highest_NQR_line_MHz": 4.02}, "Cu2": {"Vzz_1e21_V_per_m2": -1.26, "asymmetry": 0.09, "Vzz_axis": "along a (towards a neighbouring O)", "isotope": "63Cu", "quadrupole_coupling_size_MHz": 6.71, "highest_NQR_line_MHz": 3.36}, "Cu3": {"Vzz_1e21_V_per_m2": -1.75, "asymmetry": 0.58, "Vzz_axis": "along a (towards a neighbouring O)", "isotope": "63Cu", "quadrupole_coupling_size_MHz": 9.32, "highest_NQR_line_MHz": 4.91}, "Co1": {"Vzz_1e21_V_per_m2": -2.96, "asymmetry": 0.41, "isotope": "59Co", "quadrupole_coupling_size_MHz": 30.1, "highest_NQR_line_MHz": 6.33}, "Co2": {"Vzz_1e21_V_per_m2": 8.14, "asymmetry": 0.35, "isotope": "59Co", "quadrupole_coupling_size_MHz": 82.7, "highest_NQR_line_MHz": 17.5}, "Co3": {"Vzz_1e21_V_per_m2": 13.6, "asymmetry": 0.02, "isotope": "59Co", "quadrupole_coupling_size_MHz": 139, "highest_NQR_line_MHz": 29.7}, "Co4": {"Vzz_1e21_V_per_m2": 8.58, "asymmetry": 0.03, "isotope": "59Co", "quadrupole_coupling_size_MHz": 87.1, "highest_NQR_line_MHz": 18.7}, "Co5": {"Vzz_1e21_V_per_m2": 12.4, "asymmetry": 0.06, "isotope": "59Co", "quadrupole_coupling_size_MHz": 125, "highest_NQR_line_MHz": 26.9}, "O1": {"Vzz_1e21_V_per_m2": 18.4, "asymmetry": 0.07, "isotope": "17O", "quadrupole_coupling_size_MHz": 11.4, "highest_NQR_line_MHz": 3.42}, "O2": {"Vzz_1e21_V_per_m2": 18.7, "asymmetry": 0.06, "isotope": "17O", "quadrupole_coupling_size_MHz": 11.6, "highest_NQR_line_MHz": 3.48}, "O3": {"Vzz_1e21_V_per_m2": 15.8, "asymmetry": 0.29, "isotope": "17O", "quadrupole_coupling_size_MHz": 9.79, "highest_NQR_line_MHz": 2.89}, "O4": {"Vzz_1e21_V_per_m2": 15.7, "asymmetry": 0.22, "isotope": "17O", "quadrupole_coupling_size_MHz": 9.7, "highest_NQR_line_MHz": 2.88}, "O5": {"Vzz_1e21_V_per_m2": 14.5, "asymmetry": 0.32, "isotope": "17O", "quadrupole_coupling_size_MHz": 8.99, "highest_NQR_line_MHz": 2.64}, "O6": {"Vzz_1e21_V_per_m2": 14.8, "asymmetry": 0.36, "isotope": "17O", "quadrupole_coupling_size_MHz": 9.19, "highest_NQR_line_MHz": 2.69}, "O7": {"Vzz_1e21_V_per_m2": 15.4, "asymmetry": 0.13, "isotope": "17O", "quadrupole_coupling_size_MHz": 9.54, "highest_NQR_line_MHz": 2.85}, "O8": {"Vzz_1e21_V_per_m2": 16.1, "asymmetry": 0.14, "isotope": "17O", "quadrupole_coupling_size_MHz": 9.98, "highest_NQR_line_MHz": 2.98}, "O9": {"Vzz_1e21_V_per_m2": 15.6, "asymmetry": 0.32, "isotope": "17O", "quadrupole_coupling_size_MHz": 9.67, "highest_NQR_line_MHz": 2.84}, "O10": {"Vzz_1e21_V_per_m2": 18.8, "asymmetry": 0.05, "isotope": "17O", "quadrupole_coupling_size_MHz": 11.6, "highest_NQR_line_MHz": 3.49}, "O11": {"Vzz_1e21_V_per_m2": 11.2, "asymmetry": 0.04, "isotope": "17O", "quadrupole_coupling_size_MHz": 6.96, "highest_NQR_line_MHz": 2.09}, "O12": {"Vzz_1e21_V_per_m2": 14.7, "asymmetry": 0.09, "isotope": "17O", "quadrupole_coupling_size_MHz": 9.11, "highest_NQR_line_MHz": 2.73}, "O13": {"Vzz_1e21_V_per_m2": 15.0, "asymmetry": 0.03, "isotope": "17O", "quadrupole_coupling_size_MHz": 9.29, "highest_NQR_line_MHz": 2.79}, "O14": {"Vzz_1e21_V_per_m2": 11.9, "asymmetry": 0.14, "isotope": "17O", "quadrupole_coupling_size_MHz": 7.38, "highest_NQR_line_MHz": 2.21}, "O15": {"Vzz_1e21_V_per_m2": 10.1, "asymmetry": 0.31, "isotope": "17O", "quadrupole_coupling_size_MHz": 6.23, "highest_NQR_line_MHz": 1.83}, "O16": {"Vzz_1e21_V_per_m2": 15.9, "asymmetry": 0.34, "isotope": "17O", "quadrupole_coupling_size_MHz": 9.86, "highest_NQR_line_MHz": 2.9}}}, "structure": {"cell": {"a": 7.637, "b": 7.794, "c": 7.772, "beta": 90.02}, "sites": [["Ba", "2e", 0.2483, 0.0002, 0.2499], ["Sr", "2e", 0.2477, 0.5059, 0.2494], ["Sr", "2e", 0.2492, 0.5053, 0.7504], ["Sr", "2e", 0.2487, 0.9978, 0.7502], ["Cu", "1a", 0, 0.2537, 0], ["Cu", "1a", 0, 0.7508, 0], ["Cu", "1b", 0, 0.7519, 0.5], ["Co", "1b", 0, 0.2567, 0.5], ["Co", "1c", 0.5, 0.2537, 0], ["Co", "1c", 0.5, 0.7496, 0], ["Co", "1d", 0.5, 0.2545, 0.5], ["Co", "1d", 0.5, 0.7501, 0.5], ["O", "1a", 0, 0.002, 0], ["O", "1a", 0, 0.5025, 0], ["O", "1b", 0, 0.5044, 0.5], ["O", "1b", 0, 1.0022, 0.5], ["O", "1c", 0.5, -0.0005, 0], ["O", "1c", 0.5, 0.5037, 0], ["O", "1d", 0.5, 0.0008, 0.5], ["O", "1d", 0.5, 0.5032, 0.5], ["O", "2e", 0.0062, 0.258, 0.7513], ["O", "2e", 0.0055, 0.7447, 0.7499], ["O", "2e", 0.2371, 0.2573, 0.499], ["O", "2e", 0.2598, 0.748, 0.5028], ["O", "2e", 0.2589, 0.7472, 0.9971], ["O", "2e", 0.2635, 0.257, 0.9982], ["O", "2e", 0.4957, 0.2559, 0.7297], ["O", "2e", 0.4981, 0.7453, 0.7514]], "relaxed_in": "r²SCAN+U (U = 2.3 eV on Co)", "starting_structure": "a calculated one from the Materials Project"}, "ground_state": {"method": "r²SCAN+U", "program": "dft", "energy_above_hull_meV_per_atom": 120, "magnetic_order": "ferrimagnetic", "kind_of_order_is_decided_in_this_method": false}, "notes_on_the_results": {"notes": ["At Cu2, a coarser mesh of k-points changes the gradient by 18%.", "At Cu3, a coarser mesh of k-points changes the gradient by 11%.", "By Löwdin's projections, Cu1's d orbitals hold 9.09 electrons, and dxy + dx²−y² − (dxz + dyz)/2 − dz² is −0.08, with z along the axis of Vzz; Cu2's d orbitals hold 9.10 electrons, and dxy + dx²−y² − (dxz + dyz)/2 − dz² is −0.06, with z along the axis of Vzz; Cu3's d orbitals hold 9.09 electrons, and dxy + dx²−y² − (dxz + dyz)/2 − dz² is −0.07, with z along the axis of Vzz. These counts move charge from anions to cations, so they compare only between sites with like neighbours, and to about 0.03 electron. A positive imbalance makes Vzz more positive, but uneven p orbitals, which aren't counted, often outweigh it.", "At Ba, Sr1, Sr2, Sr3, Co1, Co2, Co3, Co4, Co5, O1, O2, O3, O4, O5, O6, O7, O8, O9, O10, O11, O12, O13, O14, O15 and O16, a coarser mesh of k-points may change the gradient by up to a quarter, or by 0.04 × 10²¹ V/m² where it is small.", "Where the asymmetry is near 1, Vzz's sign and axis say little.", "The remaining notes are on the crystal's structure and ground state.", "Started from a learned potential's guess instead, DFT relaxes the crystal into another form, with space group P2 and 11.62 Å³ per atom, which is 5 meV per atom lower, and which the energy above the hull doesn't count.", "The electrons with a U may settle in several states, and this is the lowest that a search found in this cell.", "The crystal comes out as a metal with its U, which suits insulators: a U favours moments, and an order of charges or orbitals that would open a gap can be missed."]}, "run_times": {"this_property": ["r²SCAN+U single point with electric field gradients, 2 runs (40 atoms, spin-polarised): 7.3 min (108 k-points) and 8.9 min (240 k-points) on 16 vCPUs.", "r²SCAN+U single point (40 atoms, 200 k-points, spin-polarised): 12 min on 16 vCPUs (AMD EPYC).", "Together these used 7.5 vCPU-hours."]}}